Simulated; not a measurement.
{"formula": "Sr3Zr2O7", "space_group": "I4/mmm", "property": "electronic permittivity and Born charges", "method": {"name": "HSE06 perturbation theory, with the ions held, on the structure from r²SCAN", "program": "dft", "known_error": "In our tests of HSE06 on 19 crystals without moments, the electronic permittivity was typically 2% from the measured one, and at worst 35% too low."}, "notes": ["The indices and the reflectance, at normal incidence, hold well below the gap and above the vibrations, and the polarisability is by Clausius and Mossotti's relation. A single permittivity is a mean over directions, and the single index and the reflectance follow from the mean electronic permittivity. The principal indices are listed lowest first, and the birefringence is their spread.", "Tensors have x along a and y in the plane of a and b, and a Born tensor is that of the atom at its site's listed position, with a row for each direction of the field. An element's sites are numbered in the structure's order.", "The remaining notes are on the crystal's structure and ground state.", "The gap in r²SCAN is typically 20 to 30% too narrow, by our tests."], "caution": "Some of these results are doubtful; see the notes after them.", "values": {"electronic_permittivity": 3.78, "refractive_index": 1.94, "principal_refractive_indices": [1.94, 1.94, 1.953], "birefringence": 0.013, "reflectance_below_the_gap": 0.103, "electronic_polarisability_Å3_per_formula_unit": 20.6, "electronic_permittivity_tensor": [[3.76, 0, 0], [0, 3.76, 0], [0, 0, 3.81]], "born_charges_e": [{"site": "Sr1", "mean": 2.53, "tensor": [[2.57, 0, 0], [0, 2.57, 0], [0, 0, 2.46]]}, {"site": "Sr2", "mean": 2.47, "tensor": [[2.31, 0, 0], [0, 2.31, 0], [0, 0, 2.79]]}, {"site": "Zr", "mean": 5.6, "tensor": [[5.7, 0, 0], [0, 5.7, 0], [0, 0, 5.38]]}, {"site": "O1", "mean": -2.72, "tensor": [[-1.87, 0, 0], [0, -1.87, 0], [0, 0, -4.42]]}, {"site": "O2", "mean": -2.51, "tensor": [[-1.89, 0, 0], [0, -1.89, 0], [0, 0, -3.76]]}, {"site": "O3", "mean": -2.73, "tensor": [[-4.6, 0, 0], [0, -1.87, 0], [0, 0, -1.72]]}]}, "structure": {"cell": {"a": 4.138, "c": 20.958}, "sites": [["Sr", "2a", 0, 0, 0], ["Sr", "4e", 0, 0, 0.1863], ["Zr", "4e", 0, 0, 0.3999], ["O", "2b", 0, 0, 0.5], ["O", "4e", 0, 0, 0.3007], ["O", "8g", 0, 0.5, 0.0982]], "relaxed_in": "r²SCAN", "starting_structure": "a calculated one from the Materials Project"}, "ground_state": {"method": "r²SCAN", "program": "dft", "energy_above_hull_meV_per_atom": 37, "magnetic_order": "none"}, "notes_on_the_results": {"notes": ["The structure's stability wasn't tested in HSE06. In r²SCAN a vibration at Γ is imaginary, at 32i cm⁻¹.", "The remaining notes are on the crystal's structure and ground state.", "Another structure of this formula, one built by analogy in space group Ccce, lies 21 meV per atom below the crystal."]}, "run_times": {"this_property": ["HSE06 single point (12 atoms, 25 k-points): 9 s on 16 vCPUs (AMD EPYC).", "HSE06 DFPT permittivity and Born charges with their ground state (12 atoms, 25 k-points): 2.3 min on 16 vCPUs (AMD EPYC).", "Together these used 39 vCPU-minutes."]}}